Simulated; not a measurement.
{"material": "amorphous SiO₂/largely crystalline HfO₂ with an oxide layer of 50% Ge and 50% Rb, at 3.6×10¹⁴ cations/cm²", "family": "thinner and thicker dipole layers between amorphous silica and largely crystalline hafnia", "design": {"dopant": "Rb", "codopant": "Ge", "share": 50, "cations": 4}, "added_cations_1e14_per_cm2": {"Ge": 1.81, "Rb": 1.81}, "method": "Learned potentials made this structure. NEP89 quenched the two films, and PET-MAD relaxed them, and then, with every mass set to 25 u, melted the middle of the stack at 5000 K, held it at 3200 K for 4.5 ps, cooled it to 1400 K in 9 ps and then to 100 K, and relaxed it. r²SCAN at 500 eV (PAW, Γ point, dipole correction) then relaxed it for up to 12 steps, towards 0.12 eV/Å. Atoms tagged 0 stayed where the potentials put them, and those tagged 2 moved as one body. The undoped stacks' and crystalline oxides' values were calculated beforehand in the DFT code, with the same PAW files. A threshold shift is the vacuum step of a blank, which is the same stack with a layer of HfO₂, less this stack's. The blank's layer has as many cations as this one. What HSE06 adds to the blank is taken from a blank with eight. No cell was tested for whether bonds still join the silica to the hafnia.", "check_against_measurements": "At this dose the method failed its check. With La, Al and Y, mean shifts from the blank were 0.165 V off, where predicting no shift gives 0.166, though the three came out in the measured order. From the stack with no layer, which wasn't the check's zero, they were 0.05 V off. The measured values were interpolated or scaled from other doses, and the other elements and quantities are unchecked at this one. No measured shift was compared for Ge. No measured shift was compared for Rb.", "limits": "There is no silicon channel, gate metal or fixed charge, and the layer was put at the interface by hand. The potentials have no explicit long-range electrostatics. PET-MAD's energies favour large dipoles more than r²SCAN's do, so it probably exaggerates differences between layers. The slab's free faces can set its gap. The melt's height is fixed by an assumed volume for each oxide, which the added thickness mostly repeats.", "note": "This is one small glass. Its step scatters from glass to glass by 0.6 to 1.2 V, depending on the layer, so only the mean of many is a prediction. A state's shares are as the DFT code divides it among the atoms, and another division would give other shares.", "zero_of_the_shifts": "The blank only adds HfO₂ to HfO₂, which should shift nothing, yet its vacuum step lies 0.21 ± 0.05 V from that of the stack with no layer, for an unknown cause. So the zero of these shifts is unsure by about that much, and those from the blank were mostly more negative than the measured ones.", "threshold_shift_of_all_cells_V": {"mean": -0.811, "standard_error": 0.086, "cells": 125, "mean_from_the_stack_with_no_layer": -0.596}, "r2SCAN": {"vacuum_step_hafnia_less_silica_eV": -0.277, "slab_gap_eV": 4.069, "highest_filled_state_shares": {"O": 0.96, "Si": 0.0, "Hf": 0.02, "Rb": 0.01, "Ge": 0.02}, "lowest_empty_state_shares": {"O": 0.71, "Si": 0.2, "Hf": 0.03, "Rb": 0.04, "Ge": 0.02}, "threshold_shift_V": -0.682, "largest_force_left_eV_per_angstrom": 0.038, "dopants": {"Ge": {"effective_coordination_number": 3.95, "oxygen_bond_angstrom": 1.753, "share_of_its_oxygens_on_Si": 0.25, "share_of_its_oxygens_on_Hf": 0.75}, "Rb": {"effective_coordination_number": 5.54, "oxygen_bond_angstrom": 2.938, "share_of_its_oxygens_on_Si": 0.64, "share_of_its_oxygens_on_Hf": 0.36}}, "Si_O_Si_bridges": 46, "oxygens_on_one_Si": 4, "O_O_bonds": 0}, "structure_from_the_learned_potentials": {"cell_angstrom": [10.5, 10.5, 28.0], "elements": "O O O Si O O Si Si O O O O O O Si O O Si Si O O O Si O O Si Si Si Si O O O Si Si O O O O O O O O O Si O Si O O O O O O Si Si Si O Si O Si O Si O O Si O Si Si O O O O O O O Hf O O O Hf O O O Hf O O O O Hf Hf Hf O Hf Hf Hf O Hf Hf O Hf O Hf Hf O O O Hf Hf O O O O O Hf O O O Hf O O O Hf Hf O Hf O Hf Hf O O O O O O O O O Hf O O O O O O O O Rb O O Rb O O Ge Ge", "tags": "001010111011001110000110000011110101011110001100110011000111111100001100212122211211121222112121112111212212211112122212222121111112221122221212111111111", "positions_angstrom": [[1.993, 1.491, 8.966], [4.124, 2.274, 7.569], [2.157, 9.046, 12.37], [9.264, 4.665, 6.044], [8.536, 8.618, 9.845], [5.684, 2.677, 5.537], [4.993, 9.182, 9.342], [3.898, 3.842, 11.371], [8.376, 0.541, 10.663], [8.797, 4.752, 7.599], [7.292, 8.743, 12.709], [1.02, 5.723, 9.759], [2.145, 7.383, 8.029], [10.11, 0.345, 8.721], [6.579, 5.252, 10.845], [10.04, 8.806, 12.3], [3.611, 3.331, 9.867], [0.971, 0.713, 7.958], [4.201, 2.12, 5.963], [4.209, 0.537, 5.601], [8.827, 8.846, 6.054], [4.232, 2.687, 12.454], [8.727, 10.184, 9.33], [0.707, 1.694, 6.675], [6.186, 9.282, 6.034], [2.077, 8.446, 6.796], [9.853, 7.606, 6.364], [4.667, 9.713, 6.422], [5.054, 1.418, 13.159], [4.595, 7.98, 12.666], [7.7, 4.512, 11.74], [6.711, 4.698, 9.307], [0.854, 7.152, 8.993], [8.992, 3.646, 11.344], [7.365, 2.613, 7.668], [5.081, 4.94, 11.357], [4.688, 10.034, 8.01], [3.714, 9.104, 10.351], [1.094, 6.648, 12.228], [0.857, 8.276, 10.157], [4.184, 0.132, 12.609], [10.065, 7.369, 7.99], [2.804, 2.816, 5.39], [7.881, 3.848, 8.586], [6.169, 9.57, 10.438], [8.086, 1.014, 12.205], [1.689, 9.894, 7.401], [1.978, 3.761, 7.667], [10.413, 4.332, 11.663], [6.97, 6.805, 10.944], [3.549, 8.567, 6.121], [7.71, 10.076, 8.057], [3.756, 9.195, 11.999], [1.14, 5.303, 11.328], [2.926, 2.761, 8.536], [8.186, 3.61, 5.371], [1.425, 3.113, 6.282], [5.852, 7.834, 8.897], [8.785, 8.981, 13.331], [8.76, 0.126, 13.395], [6.994, 8.161, 10.089], [9.018, 2.35, 12.291], [6.536, 1.362, 12.484], [0.907, 8.197, 11.774], [9.304, 6.249, 5.628], [7.235, 2.443, 6.046], [7.643, 9.903, 6.447], [7.726, 0.898, 5.755], [8.866, 3.292, 9.764], [2.491, 4.542, 11.814], [0.268, 4.088, 5.711], [0.856, 7.983, 5.812], [8.207, 4.947, 22.576], [9.314, 8.394, 18.983], [1.663, 3.194, 22.2], [1.462, 1.698, 18.341], [8.205, 1.448, 22.572], [0.191, 10.195, 20.815], [9.578, 8.444, 21.101], [4.056, 1.448, 18.845], [9.335, 6.881, 16.888], [0.189, 3.196, 20.813], [5.24, 8.63, 17.127], [9.233, 10.063, 16.966], [9.303, 4.966, 19.026], [2.914, 10.202, 20.617], [4.039, 8.577, 18.886], [1.663, 10.195, 22.202], [1.664, 6.694, 22.196], [6.914, 6.695, 22.204], [9.513, 3.162, 17.103], [2.706, 3.333, 18.526], [4.33, 8.447, 21.099], [2.654, 10.234, 18.445], [2.958, 8.447, 22.568], [7.974, 9.992, 18.502], [8.097, 6.579, 18.455], [6.391, 0.103, 17.447], [6.91, 3.194, 22.201], [7.019, 5.968, 16.701], [8.128, 3.367, 18.558], [8.374, 6.079, 15.165], [0.515, 1.446, 22.628], [6.823, 8.247, 18.347], [2.958, 4.944, 22.567], [9.577, 1.445, 21.101], [10.416, 1.227, 17.096], [5.766, 8.449, 22.629], [5.439, 3.194, 20.811], [3.924, 10.226, 16.852], [9.022, 1.392, 18.875], [1.498, 8.478, 18.866], [5.048, 1.516, 16.827], [2.916, 6.697, 20.613], [4.398, 6.663, 17.097], [5.442, 6.697, 20.814], [4.325, 1.444, 21.101], [0.516, 4.948, 22.626], [1.695, 7.245, 16.699], [8.165, 10.195, 20.618], [6.913, 10.195, 22.201], [9.575, 4.946, 21.101], [8.208, 8.445, 22.574], [5.459, 4.845, 17.46], [0.517, 8.442, 22.627], [2.694, 6.743, 18.367], [0.203, 8.383, 17.294], [1.709, 4.971, 18.282], [9.027, 8.006, 14.556], [0.052, 2.03, 15.191], [6.788, 4.962, 18.946], [8.164, 6.695, 20.618], [0.192, 6.694, 20.807], [5.765, 4.945, 22.626], [6.48, 2.923, 17.403], [6.749, 6.318, 13.916], [4.328, 4.945, 21.097], [5.764, 1.444, 22.627], [2.911, 3.191, 20.614], [2.956, 1.447, 22.576], [4.143, 4.902, 19.018], [8.161, 3.199, 20.617], [1.236, 10.153, 16.898], [5.444, 10.196, 20.808], [3.952, 3.366, 16.876], [1.228, 1.29, 12.885], [5.72, 8.613, 15.198], [7.985, 4.01, 14.946], [2.48, 5.576, 14.773], [5.056, 1.528, 14.76], [10.274, 5.084, 14.898], [6.068, 7.874, 13.671], [9.607, 3.529, 15.329]]}, "structure_after_r2SCAN": {"cell_angstrom": [10.5, 10.5, 28.0], "elements": "O O O Si O O Si Si O O O O O O Si O O Si Si O O O Si O O Si Si Si Si O O O Si Si O O O O O O O O O Si O Si O O O O O O Si Si Si O Si O Si O Si O O Si O Si Si O O O O O O O Hf O O O Hf O O O Hf O O O O Hf Hf Hf O Hf Hf Hf O Hf Hf O Hf O Hf Hf O O O Hf Hf O O O O O Hf O O O Hf O O O Hf Hf O Hf O Hf Hf O O O O O O O O O Hf O O O O O O O O Rb O O Rb O O Ge Ge", "tags": "001010111011001110000110000011110101011110001100110011000111111100001100212122211211121222112121112111212212211112122212222121111112221122221212111111111", "positions_angstrom": [[1.993, 1.491, 8.966], [4.124, 2.274, 7.569], [2.1, 9.106, 12.316], [9.264, 4.665, 6.044], [8.523, 8.635, 9.838], [5.684, 2.677, 5.537], [4.971, 9.168, 9.33], [3.863, 3.912, 11.334], [8.342, 0.563, 10.646], [8.797, 4.752, 7.599], [7.235, 8.8, 12.624], [0.99, 5.726, 9.75], [2.145, 7.383, 8.029], [10.11, 0.345, 8.721], [6.554, 5.273, 10.813], [9.987, 8.879, 12.254], [3.593, 3.376, 9.842], [0.971, 0.713, 7.958], [4.201, 2.12, 5.963], [4.209, 0.537, 5.601], [8.827, 8.846, 6.054], [4.188, 2.735, 12.377], [8.72, 10.2, 9.332], [0.707, 1.694, 6.675], [6.186, 9.282, 6.034], [2.077, 8.446, 6.796], [9.853, 7.606, 6.364], [4.667, 9.713, 6.422], [4.994, 1.464, 13.069], [4.527, 8.012, 12.554], [7.651, 4.512, 11.711], [6.699, 4.698, 9.281], [0.854, 7.152, 8.993], [8.959, 3.668, 11.342], [7.365, 2.613, 7.668], [5.04, 5.008, 11.299], [4.688, 10.034, 8.01], [3.66, 9.118, 10.283], [1.026, 6.699, 12.206], [0.828, 8.294, 10.131], [4.145, 0.179, 12.49], [10.065, 7.369, 7.99], [2.804, 2.816, 5.39], [7.881, 3.848, 8.586], [6.138, 9.584, 10.41], [8.04, 1.051, 12.185], [1.689, 9.894, 7.401], [1.978, 3.761, 7.667], [10.365, 4.378, 11.674], [6.985, 6.813, 10.907], [3.549, 8.567, 6.121], [7.71, 10.076, 8.057], [3.69, 9.237, 11.925], [1.09, 5.343, 11.328], [2.926, 2.761, 8.536], [8.186, 3.61, 5.371], [1.425, 3.113, 6.282], [5.833, 7.828, 8.89], [8.717, 9.03, 13.274], [8.686, 0.165, 13.384], [6.98, 8.182, 10.079], [8.995, 2.366, 12.27], [6.489, 1.415, 12.426], [0.849, 8.248, 11.748], [9.304, 6.249, 5.628], [7.235, 2.443, 6.046], [7.643, 9.903, 6.447], [7.726, 0.898, 5.755], [8.869, 3.307, 9.759], [2.455, 4.6, 11.787], [0.268, 4.088, 5.711], [0.856, 7.983, 5.812], [7.888, 5.045, 22.402], [9.024, 8.485, 18.81], [1.343, 3.292, 22.026], [1.178, 1.782, 18.192], [7.885, 1.546, 22.398], [-0.128, 10.294, 20.64], [9.258, 8.543, 20.927], [3.762, 1.548, 18.673], [9.108, 6.928, 16.768], [-0.13, 3.295, 20.639], [4.961, 8.744, 16.972], [8.944, 10.153, 16.791], [9.009, 5.04, 18.845], [2.595, 10.3, 20.443], [3.752, 8.676, 18.706], [1.344, 10.293, 22.028], [1.344, 6.792, 22.022], [6.595, 6.793, 22.03], [9.185, 3.21, 16.898], [2.405, 3.441, 18.352], [4.01, 8.545, 20.924], [2.361, 10.328, 18.272], [2.638, 8.545, 22.394], [7.698, 10.071, 18.334], [7.821, 6.656, 18.295], [6.085, 0.192, 17.344], [6.591, 3.292, 22.026], [6.832, 5.921, 16.527], [7.838, 3.458, 18.388], [8.23, 6.11, 15.045], [0.195, 1.544, 22.454], [6.558, 8.319, 18.126], [2.638, 5.042, 22.392], [9.258, 1.543, 20.927], [10.137, 1.31, 16.961], [5.447, 8.547, 22.454], [5.12, 3.292, 20.636], [3.631, 10.324, 16.669], [8.735, 1.483, 18.705], [1.208, 8.559, 18.7], [4.77, 1.61, 16.714], [2.597, 6.795, 20.438], [4.162, 6.759, 16.922], [5.123, 6.795, 20.64], [4.005, 1.542, 20.926], [0.197, 5.046, 22.452], [1.464, 7.37, 16.517], [7.846, 10.294, 20.443], [6.593, 10.293, 22.026], [9.256, 5.044, 20.927], [7.888, 8.543, 22.4], [5.186, 4.927, 17.313], [0.197, 8.541, 22.453], [2.425, 6.836, 18.191], [-0.066, 8.47, 17.119], [1.417, 5.072, 18.078], [8.945, 8.046, 14.487], [-0.057, 2.12, 15.084], [6.481, 5.06, 18.808], [7.845, 6.793, 20.444], [-0.128, 6.793, 20.632], [5.446, 5.043, 22.451], [6.191, 3.015, 17.252], [6.641, 6.391, 13.778], [4.009, 5.043, 20.922], [5.444, 1.543, 22.453], [2.591, 3.289, 20.439], [2.637, 1.545, 22.402], [3.832, 5.004, 18.841], [7.842, 3.297, 20.442], [0.955, 10.243, 16.732], [5.124, 10.294, 20.634], [3.665, 3.458, 16.707], [1.232, 1.31, 12.908], [5.58, 8.717, 15.068], [7.872, 4.06, 14.64], [2.342, 5.632, 14.718], [4.915, 1.576, 14.657], [10.155, 5.153, 14.815], [5.98, 7.953, 13.577], [9.457, 3.591, 15.15]]}, "run_times": ["melt and quench of 2 cells with the learned potential PET-MAD, 64 runs (153 atoms): 1,929 to 5,661 s each on 4 vCPUs (AMD EPYC, Intel Xeon).", "r²SCAN relaxation, 128 runs (153 atoms): 96 to 841 s each on 16 vCPUs (AMD EPYC, Intel Xeon).", "HSE06 single point, 4 runs (153 atoms): 446 to 728 s each on 16 vCPUs (AMD EPYC, Intel Xeon)."]}